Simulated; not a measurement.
{"formula": "GaPSe2S2", "space_group": "P222", "property": "electric field gradients and quadrupole couplings", "method": {"name": "r²SCAN+rVV10", "program": "dft", "known_error": "In our tests on 74 crystals, 83 quadrupole couplings of various elements lay typically 10% from the measured ones, and within 25% four times in five, though small ones can be far off."}, "notes": ["The gradients are for atoms at rest. Vzz is the tensor's principal value of largest size. A coupling is the size of eQVzz/h, for the isotope's tabulated quadrupole moment Q (Stone, IAEA, INDC(NDS)-0833, 2021). A site's number counts its element's sites in the structure's order.", "The remaining notes are on the crystal's structure and ground state.", "The gap in r²SCAN+rVV10 is typically 20 to 30% too narrow, by our tests."], "caution": "Some of these results are doubtful; see the notes after them.", "structure": {"cell": {"a": 5.777, "b": 6.03, "c": 9.221}, "sites": [["Ga", "1a", 0, 0, 0], ["Ga", "1f", 0.5, 0, 0.5], ["P", "1b", 0.5, 0, 0], ["P", "1h", 0.5, 0.5, 0.5], ["Se", "4u", 0.2748, 0.2729, 0.3729], ["S", "4u", 0.2764, 0.1969, 0.8806]], "relaxed_in": "r²SCAN+rVV10", "starting_structure": "a calculated one, made by putting other elements into a structure from the Materials Project or the Crystallography Open Database and relaxing it with the learned potential PET-OMat"}, "values": {"sites": {"Ga1": {"Vzz_1e21_V_per_m2": -3.67, "asymmetry": 0.57, "Vzz_axis": "along a", "isotope": "69Ga", "quadrupole_coupling_size_MHz": 15.2, "highest_NQR_line_MHz": 7.99}, "Ga2": {"Vzz_1e21_V_per_m2": -2.02, "asymmetry": 0.92, "Vzz_axis": "along b", "isotope": "69Ga", "quadrupole_coupling_size_MHz": 8.37, "highest_NQR_line_MHz": 4.74}, "P1": {"Vzz_1e21_V_per_m2": -0.153, "asymmetry": 0.67}, "P2": {"Vzz_1e21_V_per_m2": -0.147, "asymmetry": 0.73}, "Se": {"Vzz_1e21_V_per_m2": 43.2, "asymmetry": 0.85}, "S": {"Vzz_1e21_V_per_m2": 18.0, "asymmetry": 0.71, "isotope": "33S", "quadrupole_coupling_size_MHz": 30.2, "highest_NQR_line_MHz": 16.3}}}, "ground_state": {"method": "r²SCAN+rVV10", "program": "dft", "energy_above_hull_meV_per_atom": 54, "magnetic_order": "none"}, "notes_on_the_results": {"notes": ["By Löwdin's projections, Ga1's p orbital along the axis of Vzz holds 0.55 electrons, and the two across it 0.56 each on average; Ga2's p orbital along the axis of Vzz holds 0.55 electrons, and the two across it 0.58 each on average. These counts move charge from anions to cations, so they compare only between sites with like neighbours, and to about 0.03 electron. In our tests an imbalance of under 0.2 electron followed the gradient poorly.", "Where the asymmetry is near 1, Vzz's sign and axis say little."]}, "run_times": {"this_property": ["r²SCAN+rVV10 single point with electric field gradients (12 atoms, 120 k-points): 26 s on 4 vCPUs (AMD EPYC).", "r²SCAN+rVV10 single point (12 atoms, 120 k-points): 37 s on 4 vCPUs (AMD EPYC).", "Together these used 4.2 vCPU-minutes."]}}